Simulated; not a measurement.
{"title": "A matched pair for the selective deposition of Ru: Ru(tmm)(CO)₃, with Hacac as the inhibitor, on TiSi₂(001) and on SiO₂", "precursor": "Ru(tmm)(CO)₃ [tricarbonyl(trimethylenemethane)ruthenium]", "inhibitor": "Hacac [acetylacetone (enol)]", "co-reactant": "H₂ [hydrogen]", "series": ["Selective deposition: Ru(tmm)(CO)₃ [tricarbonyl(trimethylenemethane)ruthenium], after Hacac [acetylacetone (enol)], on two surfaces. The first is each member in turn, and the second is amorphous SiO₂ with 4.1 OH per nm²", "Selective deposition: Ru(tmm)(CO)₃ [tricarbonyl(trimethylenemethane)ruthenium], after each inhibitor, on two surfaces. The first is bare C54-TiSi₂(001), and the second is amorphous SiO₂ with 4.1 OH per nm²"], "method": "Plane-wave PAW DFT, on periodic slabs. Learned potentials quenched any glass and proposed the poses and paths, and r²SCAN+rVV10 refined the lowest, so it gives the structures, bond lengths and charges. The other functionals' energies are single points on those structures, with hybrids only where the slab has a gap. A lower pose or path may exist, and only a few sorts of first reaction were searched. On a layer those were up to three sorts at what is left of the surface, and one attack on the inhibitor.", "known_errors": "Such calculations failed our test of whether they predict a measured selectivity. A kinetic rule, which we fixed beforehand, turned their energies into a call of growth on one surface, on the other, or with no selectivity. It was right for 22 of 50 published cases (44%), where always saying “no selectivity” is right for 25. Of the 25 selective cases it got 6 and had 3 backwards, and it called 9 of the other 25 selective. Where all the functionals agreed it was right for 19 of 38. On 24 further cases it got 11, as does that same guess. This tests the slabs, the energies and that rule together, and says nothing of any one energy's accuracy. The simpler comparisons of rates that are given here weren't tested themselves, and neither they nor the methods' agreement should be read as a forecast of whether or where a film grows. Each surface is one small, ideal patch, which is taken to stay as it is. A rate is that of the most reactive site that was found, however scarce, so a face with few such sites can seem as reactive as one with many. Steps, grain boundaries, dirt, later reactions, the precursor's decomposition in the gas and the growth of nuclei are left out, so a ratio of first steps' rates isn't a film's selectivity. This method's transition states missed our check against measurements: r²SCAN+rVV10 put 18 of 19, mostly of small molecules on silicon and metals, lower against the gas than experiments do, and was off by 0.38 eV on average (76% of their mean size, or 3.7 decades in a rate at 250 °C), and rev-vdW-DF2 by 0.30 eV (59%). A second check judged r²SCAN+rVV10's mean errors by pass marks that we fixed beforehand. Its measurements are mostly of small molecules, and its desorptions mostly of weakly bound ones, near 200 K. The 55 free-energy barriers to desorption from metals were 22% off, mostly too high, which passes, but is no better than guessing one value for all (rev-vdW-DF2 was 30% off, mostly too low, and misses). Without Au and Ag r²SCAN+rVV10's error is 32%, which would miss. The 31 on bare oxides and graphite were 18% off, which passes (rev-vdW-DF2 was 29% off, and misses). The 20 prefactors of desorption were 1.5 decades off, mostly too high, which only just passes, but is no better than guessing one value for all. The 16 free-energy barriers to a first reaction on metals were 26% off, mostly too low, which misses (rev-vdW-DF2 was 26% off, mostly too low, and misses). The 14 free-energy barriers to a layer's decomposition on metals were 51% off, mostly too high, which misses, and is no better than guessing one value for all (rev-vdW-DF2 was 50% off, and misses). The worst was four times too high, in a perfect layer that left its fragments no free site, and 3 more layers gave no value. The 10 chances that a precursor reacts at a collision were 4.2 decades off, too high in 8, which misses, and is no better than guessing one value for all (rev-vdW-DF2 was 4.0 decades off, too high in 8, and misses). About half of those references are our estimates from the dose that saturates a face, whereas the calculation is for its best site. The 12 chances that H₂ or CH₄ reacts at a collision with a metal were 1.6 decades off, too high in 12, which passes (rev-vdW-DF2 was 1.0 decades off, too high in 10, and passes). The 43 full layers' densities were 27% off, which misses. On metals the outcome was right for 42 of 43 molecules that react on heating, and 18 of 27 that leave whole, which misses. Another 5 of its slowest cases hadn't ended. No rate was checked for a precursor of Mo, Ru or Hf, on a native oxide, or for any precursor on a layer. The TiSi₂(001) slab isn't in its lowest form. The values here count from the slab as it was prepared, unless they say otherwise. We didn't test whether a state has taken a lower form. The SiO₂ slab isn't in its lowest form. The values here count from the slab as it was prepared, unless they say otherwise.", "definitions": "Energies are electronic ones, in eV, with no zero-point term. A binding energy, a top and a reaction energy count from the surface and the molecule apart, and are negative where they lie lower. A reaction's top is its highest saddle, or what stands in for one, and its products may lie higher still. Its barrier is that top above the whole molecule's bound state, as it's given. No barrier was searched between that state and the gas or a path's start, so the desorption barrier is taken as the binding's size. A reaction's values are those of the site where its path was followed, and its product may lie lower at another. A table of the fastest reaction's rates takes each method's own fastest at each temperature. But on a layer each reaction's way in from the gas was followed too, and gives the top where it's the harder step. A layer's loss counts from the intact layer, with any co-reactant apart. It's that of one of the better-held molecules, so a weaker one may go sooner, and the last ones later. A method that has no value for it is given r²SCAN+rVV10's in the fates. Those and the uptakes are a freshly dosed layer's, before any co-reactant. A star marks what is bound to the surface, and ·H a molecule or ligand that has taken up a hydrogen.", "rates": {"about": "Rates are by transition-state theory, from each named method's energies on r²SCAN+rVV10's structures, with a value for each temperature. The spread is the range of the methods' logarithms. rev-vdW-DF2 and optB88-vdW are close kin, so their agreement shows little. Gases are ideal, with their translation, rigid rotation, symmetry number and spin. Calculated vibrations are r²SCAN+rVV10's harmonic ones, of the whole molecule and of the surface's light atoms that it engages. A small imaginary one counts as real, and any under 50 cm⁻¹ is raised to that. Estimated vibrations come from a rule of ours, which turns a gas's rigid motions into soft vibrations and is fitted to calculated ones, so their prefactors are only typical ones. On 919 calculated states, most of them outside that fit, it misses the free energy's thermal part by 12% on average (about 13-fold in a rate at 280 °C), and by far more with bulky ligands, so it's shifted to match a like calculated state where there is one. For a bulky precursor that is bonded or reacting on an insulator's layer, that shift instead comes from fits of ours to how tightly its structure is held, made on about 4,000 calculated states. With each face left out in turn, they miss those states' thermal part by 5% on average (about threefold in a rate at 250 °C). They're less sure in the most crowded states, and at a top that is no saddle. On a conductor's layer the same fits are used, and are less sure, since they were made on insulators. They're corrected there by half of their mean miss on the clean face, for that precursor or else for others. Every site is taken to cover 0.2 nm², to match the calculated one, to ignore its neighbours and to trap each molecule that strikes it while it's empty. Desorption follows from that by detailed balance. “At once” marks a constant over kT/h, about 10¹³ s⁻¹, where this theory fails and no spread is given. A reaction's rate is how fast an unreacted site is converted for good, if that were its only reaction. A product can fall back until its by-product leaves, or until a further step uses it up, which is assumed to take a second. Only the time that a site spends unreacted is counted, so a rate can exceed that step's. A layer's group that leaves as a molecule counts as lost only once it's in the gas. An H atom that splits off an arriving molecule on a metal is assumed not to return. The rate includes the wait for a molecule, so it can't exceed the collisions, and methods that all reach that limit may still differ on the barrier. Tunnelling, other conformers and a weakly bound molecule's free gliding are left out, so the spread isn't the whole error. These are single steps on an ideal face, and not rates of growth.", "celsius": [150, 250, 350], "pressures_Pa": {"precursor": 10, "inhibitor": 100, "co-reactant": 100}}, "surfaces": {"TiSi₂(001)": {"is": "bare C54-TiSi₂(001)", "note": "This four-layer slab takes a slight (2×1) distortion, which is calculated and not a measured one.", "work_function_eV": {"r²SCAN+rVV10": 3.84}}, "SiO₂": {"is": "amorphous SiO₂ with 4.1 OH per nm²", "note": "This is one patch of 1.5 nm² of one glass, whose sites differ from each other and from other patches'. It has strained small rings, and hollows about 5 Å deep.", "its_form_here": "These are the values of another form of the surface, 0.02 eV below the prepared one in r²SCAN+rVV10, to which it relaxed once a molecule was taken off.", "slab's_band_edges_from_the_vacuum_eV": {"r²SCAN+rVV10": {"highest_filled": -7.92, "lowest_empty": -1.73}, "HSE06-D3(BJ)": {"highest_filled": -8.86, "lowest_empty": -1.55}}}}, "precursor_on_the_clean_surfaces": {"TiSi₂(001)": {"cell": "1.57 nm², 96 atoms before the gas, 3×3 k-points and 540 eV", "whole_molecule": {"held_by": "2 bonds between its O and the face's Ti, 4 bonds between its C and the face's Si, 1 bond between its Ru and the face's Si and 3 bonds between its C and the face's Ti", "shortest_distances_Å": {"its O to the face's Ti": 1.9, "its C to the face's Si": 1.9, "its Ru to the face's Si": 2.44}, "its_most_stretched_bond": "C–O, by 20%", "bader_charge_of_the_bound_molecule_e": -3.59, "binding_energy_eV": {"r²SCAN+rVV10": -2.98, "rev-vdW-DF2": -2.72, "optB88-vdW": -2.64, "spread": "0.34 eV (11%)"}, "vibrations": "calculated", "desorption": {"log10_rate_constant_per_second": {"r²SCAN+rVV10": [-14.8, -8.0, -3.4], "rev-vdW-DF2": [-11.7, -5.5, -1.3], "optB88-vdW": [-10.8, -4.7, -0.6], "spread": [4.0, 3.3, 2.8]}}}, "fastest_reaction_by_r²SCAN+rVV10_at_250_C": {"equation": "Ru(tmm)(CO)₃ → Ru(CO)₃* + tmm*", "doubts": ["Some of these results are doubtful; see the notes after them."], "sort": "scission of its Ru–tmm bond", "lengths_at_its_top_Å": {"Ru–C, parting": 2.78}, "bader_charge_of_the_gas's_atoms_at_its_end_e": -2.51, "reaction_energy_eV": {"r²SCAN+rVV10": -4.21, "rev-vdW-DF2": -3.87, "optB88-vdW": -3.89, "spread": "0.34 eV (8%)"}, "vibrations": "calculated and estimated", "notes_on_the_results": {"doubts": ["A constrained structure stands in for its transition state, so its rate is rough."]}}, "other_reactions": [{"equation": "Ru(tmm)(CO)₃ → Ru(tmm)(CO)₂* + CO*, with further changes of bonds", "doubts": ["Some of these results are doubtful; see the notes after them."], "r²SCAN+rVV10": {"reaction_energy_eV": -3.96}, "notes_on_the_results": {"doubts": ["Bonds other than its own changed too, and the energies include that.", "Its reaction energy is that of a lower form of the product, to which no way was calculated."]}}]}, "SiO₂": {"whole_molecule": {"held_by": "1 hydrogen bond between its O and the face's H", "shortest_distances_Å": {"its O to the face's H": 2.04}, "bader_charge_of_the_bound_molecule_e": 0.04, "binding_energy_eV": {"r²SCAN+rVV10": -0.86, "rev-vdW-DF2": -0.73, "optB88-vdW": -1.06, "HSE06-D3(BJ)": -0.93, "ωB97M-V": -0.89, "spread": "0.33 eV (38%)"}, "vibrations": "calculated", "desorption": {"log10_rate_constant_per_second": {"r²SCAN+rVV10": [8.8, 10.5, 11.6], "rev-vdW-DF2": [10.3, 11.7, 12.7], "optB88-vdW": [6.3, 8.5, 9.9], "HSE06-D3(BJ)": [7.9, 9.8, 11.0], "ωB97M-V": [8.4, 10.2, 11.4], "spread": [4.0, 3.2, 2.8]}}}, "fastest_reaction_by_r²SCAN+rVV10_at_250_C": {"equation": "O–H* + Ru(tmm)(CO)₃ → O–Ru(CO)₃(tmm·H)*", "doubts": ["Some of these results are doubtful; see the notes after them."], "sort": "addition of the face's O–H to its tmm ligand and its Ru", "lengths_at_its_top_Å": {"O–H, parting": 1.51, "H–C, forming": 1.3, "Ru–O, forming": 3.41}, "bader_charge_of_the_gas's_atoms_at_its_end_e": 0.73, "reaction_energy_eV": {"r²SCAN+rVV10": -1.23, "rev-vdW-DF2": -1.05, "optB88-vdW": -1.39, "HSE06-D3(BJ)": -1.19, "ωB97M-V": -1.33, "spread": "0.34 eV (28%)"}, "vibrations": "calculated", "notes_on_the_results": {"doubts": ["By r²SCAN+rVV10 at 250 °C its product mostly falls back, so its rate rests on the assumed further step, and would be higher if that is quicker.", "Its reaction energy is that of a lower form of the product, to which no way was calculated."]}}, "other_reactions": [{"equation": "Ru(tmm)(CO)₃ → Ru(tmm)(CO)₂* + CO", "doubts": ["Some of these results are doubtful; see the notes after them."], "r²SCAN+rVV10": {"reaction_energy_with_the_by_product_in_the_gas_eV": 0.93}, "notes_on_the_results": {"doubts": ["Its saddle is very loose, or another motion's."]}}]}}, "inhibitor_on_the_clean_surfaces": {"TiSi₂(001)": {"cell": "1.57 nm², 96 atoms before the gas, 3×3 k-points and 540 eV", "whole_molecule": {"held_by": "2 bonds between its O and the face's Ti and 1 bond between its C and the face's Si", "shortest_distances_Å": {"its O to the face's Ti": 1.9, "its C to the face's Si": 2.05}, "its_most_stretched_bond": "C–O, by 14%", "bader_charge_of_the_bound_molecule_e": -1.27, "binding_energy_eV": {"r²SCAN+rVV10": -2.45, "rev-vdW-DF2": -2.29, "optB88-vdW": -2.38, "spread": "0.16 eV (7%)"}, "vibrations": "calculated", "desorption": {"log10_prefactor_per_second_at_250_C": 18.8, "log10_rate_constant_per_second": {"r²SCAN+rVV10": [-9.5, -4.0, -0.4], "rev-vdW-DF2": [-7.6, -2.5, 0.9], "optB88-vdW": [-8.6, -3.3, 0.2], "spread": [1.9, 1.5, 1.3]}}}, "fastest_reaction_by_r²SCAN+rVV10_at_250_C": {"equation": "Hacac → acac* + H*, by O–H scission", "doubts": ["Some of these results are doubtful; see the notes after them."], "sort": "scission of its O–H bond", "lengths_at_its_top_Å": {"O–H, parting": 1.3}, "bader_charge_of_the_gas's_atoms_at_its_end_e": -2.72, "vibrations": "calculated", "log10_prefactor_per_second_at_250_C": 12.0, "notes_on_the_results": {"doubts": ["Its reaction energy is that of a lower form of the product, to which no way was calculated."]}}, "other_reactions": [{"equation": "Hacac → C₅H₇O₂* + H*, by C–H scission", "doubts": ["Some of these results are doubtful; see the notes after them."], "notes_on_the_results": {"doubts": ["Its reaction energy is that of a lower form of the product, to which no way was calculated."]}}]}, "SiO₂": {"whole_molecule": {"held_by": "1 hydrogen bond between its O and the face's H", "shortest_distances_Å": {"its O to the face's H": 1.67}, "bader_charge_of_the_bound_molecule_e": 0.05, "binding_energy_eV": {"r²SCAN+rVV10": -1.15, "rev-vdW-DF2": -1.07, "optB88-vdW": -1.32, "HSE06-D3(BJ)": -1.18, "ωB97M-V": -1.15, "spread": "0.25 eV (22%)"}, "vibrations": "calculated", "desorption": {"log10_prefactor_per_second_at_250_C": 18.1, "log10_rate_constant_per_second": {"r²SCAN+rVV10": [5.5, 7.9, 9.5], "rev-vdW-DF2": [6.5, 8.7, 10.2], "optB88-vdW": [3.5, 6.3, 8.2], "HSE06-D3(BJ)": [5.1, 7.6, 9.3], "ωB97M-V": [5.5, 7.9, 9.6], "spread": [3.0, 2.4, 2.0]}}}, "fastest_reaction_by_r²SCAN+rVV10_at_250_C": {"equation": "OH* + Hacac → acac* + H₂O", "doubts": ["Some of these results are doubtful; see the notes after them."], "sort": "condensation of its O–H with the face's O–H group", "lengths_at_its_top_Å": {"O–H, parting": 1.37, "Si–O, parting": 1.82, "H–O, forming": 1.07, "Si–O, forming": 1.77}, "desorption_barrier_of_the_by_product_eV": {"r²SCAN+rVV10": 0.53, "rev-vdW-DF2": 0.36, "optB88-vdW": 0.45, "HSE06-D3(BJ)": 0.33, "ωB97M-V": 0.49, "spread": "0.20 eV (38%)"}, "vibrations": "calculated", "log10_prefactor_per_second_at_250_C": 11.8, "notes_on_the_results": {"doubts": ["A stretch of its way has no located saddle, and a higher one may lie there."]}}, "other_reactions": [{"equation": "Hacac → acac* + H*, by O–H scission, opening one of the face's Si–O bonds", "notes_on_the_results": {"doubts": ["At 250 °C its product mostly falls back."]}}]}}, "inhibitor_layers": {"TiSi₂(001)": {"form": "a layer of C₅H₇O₂ and H from Hacac, held by O–Ti, O–Si and C–Si bonds (Hacac → C₅H₇O₂* + H*)", "molecules_in_the_cell": 4, "molecules_per_nm2": 2.6, "height_Å": 5.0, "bonds_to_the_face": {"O–Ti": {"for_each_molecule": 2.0, "mean_Å": 1.98}, "C–Si": {"for_each_molecule": 0.2, "mean_Å": 2.05}, "O–Si": {"for_each_molecule": 0.2, "mean_Å": 1.78}}, "share_of_the_face_hidden_from_above": 0.85, "widest_opening_from_above_Å": 1.7, "widest_opening_with_one_missing_Å": 4.6, "energy_of_adding_the_first_eV": {"r²SCAN+rVV10": -3.0, "rev-vdW-DF2": -2.9, "optB88-vdW": -3.05, "spread": "0.15 eV (5%)"}, "loss_by_H₂": {"equation": "C₅H₇O₂* + H₂ → Hacac + H*", "doubts": ["An estimate of a top's vibrations is raised by 0.07 eV at 500 K, which is the median excess of the calculated ones in like losses.", "Some of these results are doubtful; see the notes after them."], "reaction_energy_with_the_by_product_in_the_gas_eV": {"r²SCAN+rVV10": 2.46, "rev-vdW-DF2": 2.39, "optB88-vdW": 2.72, "spread": "0.33 eV (13%)"}, "vibrations": "calculated and estimated", "log10_rate_per_molecule_per_second": {"r²SCAN+rVV10": [-20.8, -15.2, -11.4], "rev-vdW-DF2": [-19.9, -14.4, -10.8], "optB88-vdW": [-23.8, -17.6, -13.4], "spread": [3.9, 3.2, 2.6]}, "notes_on_the_results": {"doubts": ["A constrained structure stands in for its transition state, so its rate is rough."]}}}, "SiO₂": {"doubts": ["Some of these results are doubtful; see the notes after them."], "molecules_in_the_cell": 1, "molecules_per_nm2": 0.7, "height_Å": 4.3, "bonds_to_the_face": {"O–Si": {"for_each_molecule": 2.0, "mean_Å": 1.82}}, "hydrogen_bonds": {"the face's O–H to its O": {"for_each_molecule": 1.0, "mean_Å": 1.97}}, "share_of_the_face_hidden_from_above": 0.24, "widest_opening_from_above_Å": 8.0, "face's_protons_left_in_the_cell": {"O–H": 7}, "energy_of_adding_the_first_eV": {"r²SCAN+rVV10": -1.19, "rev-vdW-DF2": -1.0, "optB88-vdW": -1.19, "HSE06-D3(BJ)": -1.16, "ωB97M-V": -1.25, "spread": "0.25 eV (21%)"}, "notes_on_the_results": {"doubts": ["By r²SCAN+rVV10 this form wouldn't be taken up in 100 s at 100 Pa and then stay for a second, between 100 and 300 °C, so the layer may not form.", "The layer that we call full hides 24% of the face, not counting the face's own groups, and has an opening 8.0 Å wide. One more molecule can be added, and only our criterion on its energy stops the layer there."]}}}, "precursor_on_a_full_layer": {"TiSi₂(001)": {"cell": "1.57 nm², with 156 atoms in the slab and its layer, 2×2 k-points and a cutoff of 540 eV", "not_searched": ["The products of scission of its Ru–tmm bond didn't keep their bonds as DFT relaxed them."], "whole_molecule": {"held_by": "no bond or hydrogen bond, going by distances", "shortest_distances_Å": {"its C to an inhibitor's H": 2.64}, "height_of_its_Ru_above_the_undisturbed_layer's_highest_heavy_atom_Å": 2.0, "bader_charge_of_the_bound_molecule_e": -0.04, "binding_energy_eV": {"r²SCAN+rVV10": -0.49, "rev-vdW-DF2": -0.42, "optB88-vdW": -0.64, "spread": "0.22 eV (45%)"}, "vibrations": "estimated", "desorption": {"log10_prefactor_per_second_at_250_C": 17.6, "log10_rate_constant_per_second": {"r²SCAN+rVV10": [11.7, 12.8, "at once"], "rev-vdW-DF2": [12.6, "at once", "at once"], "optB88-vdW": [9.9, 11.4, 12.4], "spread": [2.7, null, null]}}}}, "SiO₂": "It wasn't calculated, since this layer isn't shown to stay at any of these temperatures, by any of the methods."}, "precursor_on_a_layer_with_one_molecule_missing": {"TiSi₂(001)": {"cell": "1.57 nm², with 141 atoms in the slab and its layer, 2×2 k-points and a cutoff of 540 eV", "not_searched": ["The products of scission of its Ru–tmm bond didn't keep their bonds as DFT relaxed them."], "whole_molecule": {"held_by": "bonding of its C to the face's Si, bonding of its O to the face's Ti, bonding of its Ru to the face's Si, bonding of its C to the face's Ti and bonding of its H to the face's Ti", "shortest_distances_Å": {"its C to the face's Si": 1.92, "its O to the face's Ti": 2.0}, "height_of_its_Ru_above_the_undisturbed_layer's_highest_heavy_atom_Å": -1.2, "bader_charge_of_the_bound_molecule_e": -2.35, "binding_energy_eV": {"r²SCAN+rVV10": -1.55, "rev-vdW-DF2": -1.4, "optB88-vdW": -1.51, "spread": "0.15 eV (10%)"}, "vibrations": "estimated", "desorption": {"log10_prefactor_per_second_at_250_C": 19.5, "log10_rate_constant_per_second": {"r²SCAN+rVV10": [1.7, 5.1, 7.4], "rev-vdW-DF2": [3.4, 6.5, 8.6], "optB88-vdW": [2.1, 5.5, 7.7], "spread": [1.7, 1.4, 1.2]}}}}, "SiO₂": "It wasn't calculated, since this layer isn't shown to stay at any of these temperatures, by any of the methods."}, "comparison": {"about": "These are calculated steps on ideal slabs, and no forecast of whether or where a film grows, even where the methods agree. A rule that we built on such steps called 22 of 50 published cases of selective deposition rightly (44%), where always saying “no selectivity” gets 25. What follows comes from the same states as the rates above. The precursor's uptake is how often an empty site gains it for at least a second. Where the bound molecule stays that long, every collision is assumed to count, less any that a calculated saddle before that state turns back. Otherwise it's the collisions times the chance of its likeliest reaction that leaves its central atom there. It has a range where a product can fall back or carry that atom off, or where the whole molecule, if it ignored its neighbours, would fill most sites but leaves within a second, as the further step that uses that state up takes a second or no time. Where r²SCAN+rVV10 has a by-product leave within that second, its calculated exit is the further step, and gives no range. By our own criterion the inhibitor stays where a lone molecule takes the layer's form within 100 s at 100 Pa, and then can't return to the gas within a second. A form that loses an H to a metal, or an acidic one to a bare metallic nitride's N or a metal's adsorbed O (whose hop to the metal is assumed), stays instead unless it's over 0.2 eV uphill in free energy, with that H adsorbed or gone as H₂ at 0.1 Pa, and always where we lack the H's energy. The layer is then taken to be complete, unless heat removes one of its molecules, or takes one over the top of a scission on a metal (other than a β hydrogen's), within a second, which may only thin it, and the precursor then has no rate. Nor has it where a form that wouldn't last crosses such a top, or loses one of two fragments other than H, sooner than it returns to the gas. Otherwise, where no form stays the surface is taken to be clean, though a few molecules may still break there, and where only another form does, whose layer wasn't calculated, the precursor has no rate. A layer is full by our own cut-off on what a further molecule gains, and a missing molecule's site is as it was before the inhibitor came. Further bonds, cross-links and reactions of a molecule's leftover ligands are left out, and only a few sorts of loss were searched. A form that has given off a by-product is assumed not to return, though on a hydroxylated oxide it might, by taking a neighbouring OH's proton.", "the_inhibitor's_fate": {"TiSi₂(001)": {"note": "These leave out its decomposition, which has no calculated rate.", "r²SCAN+rVV10": ["stays unless it decomposes", "stays unless it decomposes", "stays unless it decomposes"], "rev-vdW-DF2": ["stays unless it decomposes", "stays unless it decomposes", "stays unless it decomposes"], "optB88-vdW": ["stays unless it decomposes", "stays unless it decomposes", "stays unless it decomposes"]}, "SiO₂": {"r²SCAN+rVV10": ["reacts too slowly to stay", "doesn't stay", "doesn't stay"], "rev-vdW-DF2": ["reacts too slowly to stay", "doesn't stay", "doesn't stay"], "optB88-vdW": ["reacts too slowly to stay", "doesn't stay", "doesn't stay"], "HSE06-D3(BJ)": ["reacts too slowly to stay", "doesn't stay", "doesn't stay"], "ωB97M-V": ["reacts too slowly to stay", "reacts too slowly to stay", "doesn't stay"]}}, "log10_of_the_precursor's_uptake_on_TiSi₂(001)_over_that_on_SiO₂": {"without the inhibitor": {"r²SCAN+rVV10": [7.6, 8.0, "7.0 to 9.6"], "rev-vdW-DF2": [8.5, "7.9 to 9.6", "7.5 to 11.0"], "optB88-vdW": [4.5, "4.7 to 6.4", "4.8 to 8.3"], "spread": [4.0, 3.3, 2.7]}}, "at_250_C": {"the inhibitor": "By r²SCAN+rVV10, on TiSi₂(001) the inhibitor stays unless it decomposes, and on SiO₂ it doesn't stay. On TiSi₂(001) no rate is given for the layer's loss by heat. On SiO₂ the inhibitor would react in about 10^3.6 s, so a longer dose or a slightly lower barrier would leave some of it.", "without the inhibitor": "By r²SCAN+rVV10, on TiSi₂(001) the precursor binds by 3.0 eV and stays, and is assumed to be taken up at every collision, which is an upper limit, as any barrier on its way in is left out. On SiO₂ the precursor is taken up by reacting (O–H* + Ru(tmm)(CO)₃ → O–Ru(CO)₃(tmm·H)*), at about 10^-4 s⁻¹. Its calculated uptake is at least tenfold faster on TiSi₂(001) by all 3 methods."}}, "run_times": {"about": "Measured hours of all the calculations that this pair draws on, most of which other records share. A card is a GPU.", "programs": ["dft", "dft", "PET-MAD-S 1.6.0", "simple-dftd3 1.7"], "r²SCAN+rVV10": {"core_hours": 1448.61, "card_hours": 0.26}, "rev-vdW-DF2": {"core_hours": 113.87}, "optB88-vdW": {"core_hours": 140.23}, "HSE06-D3(BJ)": {"core_hours": 1.41, "card_hours": 0.1}, "ωB97M-V": {"core_hours": 5.08, "card_hours": 0.23}, "searches, and other runs": {"core_hours": 577.7, "card_hours": 0.27}}}